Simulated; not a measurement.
{"formula": "MoCr2Si6", "space_group": "C222", "property": "second-order optical susceptibility", "method": {"name": "r²SCAN perturbation theory to third order, for the electrons at low frequency with the ions held", "program": "The DFT code, with our own scripts for the figures over directions", "known_error": "The error of these figures isn't known, since our tests against measurement counted no such run."}, "notes": ["The response has local fields but no excitons, and keeps r²SCAN's own gap, which is about 0.7 eV on its k-mesh, though a mesh can miss the band edges.", "The remaining notes are on the crystal's structure and ground state.", "r²SCAN puts the magnetic metals Cr, Fe and Co too low in energy beside many of their compounds, so one that has been made can seem unstable, most of all where that element is among its competing phases.", "In an intermetallic compound, boride, carbide or silicide of a transition metal, the gap in r²SCAN can be too wide as well as too narrow."], "caution": "Some of these results are doubtful; see the notes after them.", "values": {"powder_d_pm_per_V": null, "largest_d_with_pump_and_harmonic_polarised_alike_pm_per_V": null}, "structure": {"cell": {"a": 4.468, "b": 7.693, "c": 6.399}, "sites": [["Mo", "2a", 0, 0, 0], ["Cr", "4k", 0.25, 0.25, 0.6649], ["Si", "4g", 0, 0.3335, 0], ["Si", "8l", 0.2442, 0.4154, 0.3392]], "relaxed_in": "r²SCAN", "starting_structure": "a calculated one from the Alexandria database"}, "ground_state": {"method": "r²SCAN", "program": "dft", "energy_above_hull_meV_per_atom": 48, "magnetic_order": "none"}, "notes_on_the_results": {"notes": ["This run failed a check, so its figures are only in these notes, as calculated, and aren't given as values. In r²SCAN the least direct gap is only 0.66 eV, under our limit of 0.7 eV, below which a response of third order depends strongly on the gap, and may not be converged.", "d = χ⁽²⁾/2 in pm/V, with x, y and z along a, b and c: d₁₄ = −69.7, and symmetry gives the rest.", "Kurtz and Perry's root mean square over orientations, as for a powder, is 58.9 pm/V. With the pump and its harmonic polarised alike, d reaches 80.5 pm/V, at θ = 55° from z and φ = 45° from x.", "The electrons' refractive index at low frequency is 5.267 for light polarised along a, 5.373 along b and 4.946 along c. Miller's ratio, the powder's d over the cube of the mean susceptibility of 26.0, is 0.003 pm/V. The run bounds its own numerical error at 0.02 pm/V in an entry of d."]}, "run_times": {"this_property": ["r²SCAN DFPT Raman tensors and χ⁽²⁾ with their ground state (9 atoms, 100 k-points, 384-point k-mesh for the density and further k-points of its own for the field's response): 2.2 min on 16 vCPUs (AMD EPYC)."]}}